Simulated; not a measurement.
{"formula": "KNaAl2O(AsO4)2", "space_group": "Pnma", "property": "band gap", "method": {"name": "HSE06, without phonons or spin–orbit coupling, but for the values that name the coupling", "program": "dft", "known_error": "In our tests on crystals other than halides to which it gave 4 to 6 eV, HSE06 missed 14 measured band gaps by 0.4 eV on average, nearly always too narrow, and 28 edges of absorption by as much, either way."}, "values": {"band_gap_eV": 5.77, "gap_type": "direct", "valence_top_at": "Γ", "conduction_bottom_at": "Γ", "least_direct_gap_eV": 5.77, "band_gap_with_spin_orbit_eV": 5.77}, "structure": {"cell": {"a": 8.256, "b": 5.515, "c": 16.95}, "sites": [["K", "4c", 0.0497, 0.25, 0.231], ["Na", "4c", 0.0797, 0.25, 0.6337], ["Al", "4a", 0, 0, 0], ["Al", "4c", 0.2187, 0.25, 0.4399], ["As", "4c", 0.1908, 0.25, 0.8516], ["As", "4c", 0.3306, 0.25, 0.0591], ["O", "4c", 0.0146, 0.25, 0.4824], ["O", "4c", 0.0424, 0.25, 0.924], ["O", "4c", 0.0996, 0.25, 0.7656], ["O", "4c", 0.3345, 0.25, 0.1559], ["O", "4c", 0.4425, 0.25, 0.4359], ["O", "8d", 0.188, 0.5037, 0.3666], ["O", "8d", 0.2282, -0.0012, 0.0258]], "relaxed_in": "r²SCAN", "starting_structure": "a measured one from the Crystallography Open Database"}, "ground_state": {"method": "r²SCAN", "program": "dft", "energy_above_hull_meV_per_atom": 9, "band_gap_eV": 4.57, "magnetic_order": "none"}, "notes_on_the_results": {"notes": ["Spin–orbit coupling doesn't change the gap in r²SCAN on this structure, and so is taken not to change HSE06's."]}, "run_times": {"this_property": ["HSE06 single point with band energies (60 atoms, 8 k-points, bands at 4 k-points): 41 s on 32 vCPUs (AMD EPYC).", "r²SCAN+SOC single point with band energies (60 atoms, 12 k-points, with a search for the band edges over many further k-points): 41 s on 16 vCPUs (AMD EPYC).", "Together these used 33 vCPU-minutes.", "Of these, the runs added for a study of the band edges with spin–orbit coupling (methods run: r²SCAN+SOC) used 11 vCPU-minutes.", "A calculation may also rest on runs that weren't added for it."]}}